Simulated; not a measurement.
{"formula": "BaRuGa2Al", "space_group": "P4/mmm", "property": "relaxed structure and formation energy", "method": {"name": "r²SCAN", "program": "dft", "known_error": "On alloys and other crystals with few anions or none in our tests, it missed measured formation enthalpies by 0.05 eV per atom and volumes by 1.5% on average. Its competing phases and elements may have used any of our builds. Put on one zero, their energies agreed within 0.13 meV per atom in nine of ten, but about one magnetic run in fifty ended in another state."}, "notes": ["A learned potential took the relaxation's first steps, and DFT finished it. No distortion of lower symmetry was looked for, except any that an order of spins or orbitals brings, so the crystal may be unstable against one.", "The hull is built from a list of measured and predicted phases of these elements, in the same method. Most of those were relaxed by a learned potential and then loosely by DFT, which in a few left the potential's cell as it was.", "In our tests the cohesive energies of 22 transition metals missed by 0.4 eV per atom on average, and a compound carries its elements' errors in proportion.", "The states at the Fermi level are averaged over about 0.1 eV.", "The formation energy is relative to bcc Ba, hcp Ru, α-Ga and fcc Al.", "Our list of phases has no other structure of this formula, so none was compared."], "values": {"formation_energy_eV_per_atom": -0.507, "energy_above_hull_meV_per_atom": 124, "cohesive_energy_eV_per_atom": 4.03, "band_gap_eV": 0.0, "states_at_fermi_level_per_eV_per_atom": 0.51, "unenhanced_sommerfeld_coefficient_mJ_per_K2_per_mol_of_atoms": 1.19, "density_g_per_cm3": 5.97, "volume_Å3_per_atom": 22.53, "magnetic_order": "none", "list_of_orders": [{"order": "parallel spins", "energy_meV_per_magnetic_atom": -3.6}, {"order": "no moments", "energy_meV_per_magnetic_atom": 0}], "dimensions_of_bonding": 3, "is_polar": false, "nearest_neighbours_Å": {"Ru–Al": 2.4, "Ru–Ga": 2.42, "Ba–Ga": 3.41}, "neighbours": {"Ba": "8 Ga at 3.41 Å and 4 Al at 3.43 Å [cuboctahedron]", "Ru": "2 Al at 2.40 Å and 4 Ga at 2.42 Å", "Ga": "2 Ru at 2.42 Å (180° apart), 4 Ba at 3.41 Å and 4 Al at 3.41 Å", "Al": "2 Ru at 2.40 Å (180° apart), 8 Ga at 3.41 Å and 4 Ba at 3.43 Å"}, "shortest_distances_of_other_pairs_Å": {"Ga–Ga": 3.43}, "lowest_mixture_of_other_formulas": [{"formula": "BaGa2", "space_group": "P6/mmm", "share_of_atoms": 0.6, "formation_energy_eV_per_atom": -0.577, "structure_is_from": "the Materials Project"}, {"formula": "RuAl", "space_group": "Pm-3m", "share_of_atoms": 0.4, "formation_energy_eV_per_atom": -0.712, "structure_is_from": "the Materials Project"}], "energy_above_that_mixture_meV_per_atom": 124}, "structure": {"cell": {"a": 4.848, "c": 4.793}, "sites": [["Ba", "1a", 0, 0, 0], ["Ru", "1d", 0.5, 0.5, 0.5], ["Ga", "2e", 0, 0.5, 0.5], ["Al", "1c", 0.5, 0.5, 0]], "relaxed_in": "r²SCAN", "before_relaxation": {"source": "a calculated one from the Alexandria database", "space_group": "P4/mmm", "cell": {"a": 4.883, "c": 4.822}, "sites": [["Ba", "1a", 0, 0, 0], ["Ru", "1d", 0.5, 0.5, 0.5], ["Ga", "2e", 0, 0.5, 0.5], ["Al", "1c", 0.5, 0.5, 0]]}}, "notes_on_the_results": {"notes": ["This is the lowest state found from six collinear starts. The list's distances and energies, per Ru, are from rougher runs with fewer k-points, on the structure relaxed from parallel spins. With the two compared states relaxed and with the full k-points, none of them keeps its moments."]}, "run_times": {"relaxation_and_ground_state": ["The learned potential PET-MAD, first guess at the structure, which DFT may not use (5 atoms): 10 s on 4 vCPUs (Intel Xeon).", "r²SCAN single point, 12 runs: from 4 s (5 atoms, 250 k-points, light settings) to 18 s (5 atoms, 768 k-points, spin-polarised) on 4 vCPUs (AMD EPYC), summing to 2.1 min.", "r²SCAN relaxation (5 atoms, 320 k-points, 5 steps): 11 s on 4 vCPUs (AMD EPYC).", "r²SCAN single point with band energies (5 atoms, 392 k-points, bands at 193 k-points): 9 s on 4 vCPUs (AMD EPYC).", "Together these used 10 vCPU-minutes."]}}